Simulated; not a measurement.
{"formula": "HfN", "space_group": "Fm-3m", "property": "sound speeds, the Debye temperature, and rough estimates of the thermal conductivity", "method": {"name": "Christoffel's equation for sound, starting from the crystal as relaxed in SCAN", "program": "VASP 6.6.1", "run_in": "SCAN", "by_quantity": ["Debye temperature, longitudinal speed of sound, transverse speed of sound: SCAN, from the elastic constants"], "in_general": "The elastic constants, from strained cells in the ground state's own method, give the speeds and the Debye temperature. Cahill's model gives the conductivity of a glass, and Slack's formula a rough one for the crystal, with no scattering calculated and the anharmonicity guessed from Poisson's ratio. In our test on 51 measured crystals, with r²SCAN's elastic constants, Slack's was typically off by a factor of 2.6, either way. The ground state's own program gives the stresses. Our own scripts fit the elastic constants to them, and apply the published formulas."}, "values": {"longitudinal_sound_speed_of_a_polycrystal_in_km/s": 6.06, "shear_sound_speed_of_a_polycrystal_in_km/s": 3.41, "Debye_mean_of_the_sound_speeds_in_km/s": 3.74, "highest_sound_speed_in_any_direction_in_km/s": 6.78, "lowest_sound_speed_in_any_direction_in_km/s": 2.9, "acoustic_impedance_of_a_polycrystal_in_MRayl": 84.6, "Debye_temperature_from_the_elastic_constants_in_K": 494, "least_lattice_thermal_conductivity_at_300_K_by_Cahill's_model_in_W/(m_K)": 1.19, "lattice_thermal_conductivity_at_300_K_by_Slack's_formula_in_W/(m_K)": null}, "structure": {"cell": {"a": 4.507}, "sites": [["Hf", "4a", 0, 0, 0], ["N", "4b", 0.5, 0.5, 0.5]], "relaxed_in": "SCAN", "starting_structure": "a measured one from the Crystallography Open Database"}, "notes_on_the_results": {"notes": ["Sound, from the elastic constants by VASP's SCAN: in a polycrystal 6.06 km/s lengthwise and 3.41 in shear, from a bulk modulus of 296 GPa, a shear modulus of 162 GPa and a density of 13.96 g/cm³. Its acoustic impedance is 84.6 MRayl.", "The three waves' speeds in km/s are 6.78, 2.90 and 2.90 along a. Over all directions they range from 2.90 to 6.78.", "Debye temperature: 494 K, from a mean speed of 3.74 km/s, which is over the single crystal's directions and weights the slowest waves most.", "Cahill's model gives 1.19 W/(m K) at 300 K for the conductivity that its lattice would have as a glass, which is roughly the least that it could have.", "In SCAN it is a metal, whose electrons carry and scatter heat, so Slack's estimate is left out."]}, "run_times": {"this_calculation": ["The learned potential PET-OMat, finite-difference Hessian to precondition DFT's relaxation, 2 runs (2 atoms): 1 s each on 4 vCPUs (AMD EPYC).", "VASP, SCAN relaxation in a fixed cell for the elastic constants, 2 runs (2 atoms, 26×26×26 k-mesh, 1 step): 3.2 to 3.8 min each on 16 vCPUs (AMD EPYC).", "Together these used 1.9 vCPU-hours."]}}